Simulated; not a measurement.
{"formula": "UI2Br2", "space_group": "C2/c", "property": "band gap", "method": {"name": "HSE06, without phonons or spin–orbit coupling", "program": "dft", "known_error": "We have no test on such magnets, and in our tests on four magnetic dioxides of actinides HSE06 missed the measured gap by 0.3 eV on average."}, "notes": ["Spin–orbit coupling, which is left out, splits a partly filled f shell, and may change this gap markedly.", "The remaining notes are on the crystal's structure and ground state.", "A partly filled 5f shell has several states in r²SCAN, and a calculation can end in one that is up to 0.1 eV per atom above the lowest, with another gap and another ranking of the magnetic orders.", "The ground state's moments on uranium are the spins alone, without the orbital moments that spin–orbit coupling brings. The real moments on uranium, and their order, may be quite different, or they may vanish.", "r²SCAN puts the filled 5f levels of uranium too high and the empty ones too low, so the real gap may be much wider than r²SCAN's, as it was by 1.5 to 2 eV in our tests of three dioxides.", "r²SCAN+rVV10 can choose the wrong magnetic order, or give one to a crystal that really has none."], "caution": "The crystal's structure or ground state is in some doubt; see the notes after the results.", "structure": {"cell": {"a": 13.503, "b": 8.225, "c": 7.27, "beta": 90.72}, "sites": [["U", "4e", 0, 0.1437, 0.25], ["I", "8f", 0.134, 0.3823, 0.104], ["Br", "8f", 0.1154, 0.1077, 0.5847]], "relaxed_in": "r²SCAN+rVV10", "starting_structure": "a calculated one, made by putting other elements into a structure from the Materials Project or the Crystallography Open Database and relaxing it with the learned potential PET-OMat"}, "values": {"band_gap_eV": 1.99, "gap_type": "direct", "valence_top_at": "Γ", "conduction_bottom_at": "Γ", "least_direct_gap_eV": 1.99, "band_gap_with_spin_orbit_eV": null}, "ground_state": {"method": "r²SCAN+rVV10", "program": "dft", "energy_above_hull_meV_per_atom": 30, "band_gap_eV": 0.73, "band_gap_with_spin_orbit_eV": 0.6, "magnetic_order": "ferromagnetic", "kind_of_order_is_decided_in_this_method": false}, "notes_on_the_results": {"notes": ["Both edges belong to the majority spin.", "HSE06 with spin–orbit coupling isn't set up here for magnets. The change that the coupling makes in r²SCAN+rVV10 would leave a gap of 1.86 eV, but what it does to this partly filled shell there needn't hold in HSE06.", "The remaining notes are on the crystal's structure and ground state.", "The crystal's relaxation moved far from the starting structure.", "The magnetic order is undecided, since an order that lay near or below parallel spins in rougher runs has no final run on this structure."]}, "run_times": {"this_property": ["HSE06 single point with band energies, 2 runs (10 atoms, 3×3×3 k-mesh, bands at 7 k-points, spin-polarised): 27 to 49 min each on 16 vCPUs.", "PBEsol+U single point, 3 runs (10 atoms, 8 k-points, spin-polarised): 25 s to 3.2 min each on 4 vCPUs (Intel Xeon), summing to 4.6 min.", "PBEsol+U search for the lowest filling of the orbitals (10 atoms, 8 k-points, spin-polarised, light settings): 5.8 min on 4 vCPUs (Intel Xeon).", "Together these used 21 vCPU-hours."]}}